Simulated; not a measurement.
{"formula": "GaTi2Te4", "space_group": "C2/m", "property": "band gap", "method": {"name": "HSE06, without phonons or spin–orbit coupling", "program": "dft", "known_error": "In our tests HSE06 left no gap in two magnets that are measured to have one of about 1 eV or more."}, "notes": ["The calculation keeps the crystal's symmetry, so it could miss a gap that needs orbitals or charges to order, or atoms to pair.", "The remaining notes are on the crystal's structure and ground state.", "r²SCAN+rVV10 can give a metal moments that are too large, or that the real one lacks, and can choose the wrong order."], "caution": "The crystal's structure or ground state is in some doubt; see the notes after the results.", "structure": {"cell": {"a": 15.38, "b": 3.856, "c": 6.814, "beta": 110.98}, "sites": [["Ga", "2a", 0, 0, 0], ["Ti", "4i", 0.2599, 0, 0.3006], ["Te", "4i", 0.1204, 0, 0.4685], ["Te", "4i", 0.3494, 0, -0.0018]], "relaxed_in": "r²SCAN+rVV10", "starting_structure": "a calculated one from the Alexandria database"}, "values": {"band_gap_eV": 0.0, "sizes_of_the_largest_moments_within_atomic_spheres_μB": {"Ti": 0.8}}, "ground_state": {"method": "r²SCAN+rVV10", "program": "dft", "energy_above_hull_meV_per_atom": 104, "band_gap_eV": 0.0, "band_gap_with_spin_orbit_eV": 0.0, "magnetic_order": "antiferromagnetic", "kind_of_order_is_decided_in_this_method": false}, "notes_on_the_results": {"notes": ["The remaining notes are on the crystal's structure and ground state.", "The magnetic order is undecided, since the lowest states are too close to rank with confidence."]}, "run_times": {"this_property": ["HSE06 single point with band energies, 2 runs (14 atoms, 40 k-points, bands at 9 k-points, spin-polarised): 61 to 86 s each on 32 vCPUs (AMD EPYC).", "PBEsol+U single point, 6 runs (14 atoms, 8 k-points, spin-polarised): 7 to 10 s each on 4 vCPUs (AMD EPYC), summing to 49 s.", "PBEsol+U search for the lowest filling of the orbitals (14 atoms, 8 k-points, spin-polarised, light settings): 4.8 min on 4 vCPUs (AMD EPYC).", "Together these used 1.7 vCPU-hours."]}}